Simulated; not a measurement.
{"formula": "SbPS4", "space_group": "P-1", "property": "point defect", "of": {"defect": "S on Sb's site", "site": ["Sb", "2i", 0.1436, 0.9837, 0.342]}, "method": {"name": "DD-RSH-CAM supercell at one k-point, with the atoms held where r²SCAN+rVV10 left them after a search in PBEsol, and corrected for its size", "program": "VASP 6.6.1, with our DFT code for the band gap and the permittivities, and pydefect 0.10.1 for the correction", "known_error": "This sort of defect wasn't checked systematically, but donors' levels deeper than 0.1 eV were 0.4 eV from measured ones on average, and anion vacancies' 0.2 eV."}, "notes": ["Only the nearest neighbours are listed, so longer bonds may be left out.", "The remaining notes are on the crystal's structure and ground state.", "The gap in r²SCAN+rVV10 is typically 20 to 30% too narrow, by our tests."], "values": {"host_band_gap_eV": 3.21, "stable_charges": [1, -1], "further_charges_may_be_stable": true, "transition_levels": [{"charges": "+1/-1", "above_valence_band_eV": 1.13, "below_conduction_band_eV": 2.09}]}, "structure": {"cell": {"a": 6.322, "b": 13.014, "c": 22.477, "alpha": 89.91, "beta": 90.07, "gamma": 93.39}, "sites": [["Sb", "2i", 0.085, 0.4965, 0.3203], ["Sb", "2i", 0.1194, 0.773, 0.0878], ["Sb", "2i", 0.1436, 0.9837, 0.342], ["Sb", "2i", 0.3522, 0.9945, 0.8212], ["Sb", "2i", 0.385, 0.2706, 0.5869], ["Sb", "2i", 0.4142, 0.4834, 0.8418], ["P", "2i", 0.066, 0.4323, 0.1751], ["P", "2i", 0.114, 0.7965, 0.4467], ["P", "2i", 0.1411, 0.023, 0.1287], ["P", "2i", 0.3572, 0.9337, 0.6752], ["P", "2i", 0.3999, 0.2946, 0.9451], ["P", "2i", 0.4267, 0.5197, 0.6295], ["S", "2i", 0.0066, 0.5787, 0.1997], ["S", "2i", 0.0317, 0.76, 0.3612], ["S", "2i", 0.0502, 0.9126, 0.1895], ["S", "2i", 0.1194, 0.9032, 0.8997], ["S", "2i", 0.1548, 0.1983, 0.5022], ["S", "2i", 0.1578, 0.9253, 0.6037], ["S", "2i", 0.189, 0.1911, 0.9845], ["S", "2i", 0.2133, 0.6468, 0.8476], ["S", "2i", 0.2424, 0.6308, 0.6615], ["S", "2i", 0.1953, 0.8671, 0.7469], ["S", "2i", 0.2645, 0.4458, 0.5601], ["S", "2i", 0.2671, 0.4364, 0.943], ["S", "2i", 0.211, 0.3665, 0.2474], ["S", "2i", 0.282, 0.938, 0.4431], ["S", "2i", 0.2838, 0.9471, 0.0599], ["S", "2i", 0.2626, 0.424, 0.1036], ["S", "2i", 0.301, 0.6949, 0.4873], ["S", "2i", 0.2962, 0.4068, 0.3998], ["S", "2i", 0.3539, 0.1345, 0.1595], ["S", "2i", 0.3331, 0.7017, 0.0025], ["S", "2i", 0.3852, 0.1469, 0.348], ["S", "2i", 0.4526, 0.0795, 0.7004], ["S", "2i", 0.4726, 0.2599, 0.8594], ["S", "2i", 0.4906, 0.409, 0.6901]], "relaxed_in": "r²SCAN+rVV10", "starting_structure": "a measured one from the Crystallography Open Database"}, "ground_state": {"method": "r²SCAN+rVV10", "program": "our DFT code", "energy_above_hull_meV_per_atom": 0, "magnetic_order": "none"}, "notes_on_the_results": {"notes": ["Charges from +1 to −1 were calculated, in a supercell of 144 atoms whose images lie 12.6 Å apart. There, at one mean-value k-point, away from Γ, VASP relaxed 13 defect structures with PBEsol, and then, with r²SCAN+rVV10, the best at each charge that the defect held. A relaxation stops, often at its first step in the second functional, once it is predicted to gain under 4 meV more in the first or 8 meV in the second, and that gain is counted. One that runs out of steps may have up to 50 meV left. The size correction (after Kumagai and Oba) uses a static permittivity of 7 to 22 by axis. Of three sites it is on the one that is lowest at a charge of +1, by 0.01 and 0.05 eV in PBEsol. Its other charges were started only there, and on another site its levels may differ. Of the six sites that Sb has, only three were calculated.", "VASP then ran DD-RSH-CAM on three of the defect's structures and on the perfect cell, with the atoms held. Those are the states that were stable in r²SCAN or might become so, and the hybrid hasn't tested any other charge. The valence-band top is the perfect cell's highest level, moved by r²SCAN's step from its k-point to the true top, and the gap of 3.2 eV is DD-RSH-CAM's by our DFT code. These values leave out spin–orbit coupling, which narrows the ground state's gap by 0.04 eV. DD-RSH-CAM's share of exact exchange falls from 100% at short range to 18% at long range, which is the inverse of the crystal's electronic permittivity, and is half way between at 0.4 Å.", "As the Fermi level rises through the gap, the defect's charge goes from +1 to −1. (+1/−1) lies 1.13 eV above the valence-band top and 2.09 eV below the conduction-band bottom. It takes more than one electron at once, but there the charge 0 lies 0.09 eV higher, so near that a negative U isn't shown.", "Counting from the valence-band top, the study from r²SCAN+rVV10's energies, in HSE06's gap of 2.7 eV, has (+1/0) at 0.81 eV; (0/−1) at 0.83 eV. That puts (+1/0) 1.94 eV and (0/−1) 1.92 eV below HSE06's conduction-band bottom.", "At a charge of +1, it has 3 S at 2.08 to 2.16 Å, where Sb had 5 S at 2.52 to 2.99 Å (of which 2 S are now 3.12 to 3.19 Å away), and lies 0.7 Å off the site. At a charge of −1, it has 3 S at 2.03 to 3.10 Å, where Sb had 5 S at 2.52 to 2.99 Å (of which 2 S are now 3.15 to 3.42 Å away), and lies 0.3 Å off the site, and one S atom has moved 0.9 Å away from the defect's site."]}, "run_times": {"this_property": ["Our DFT code, r²SCAN DFPT permittivity and Born charges with their ground state (72 atoms, 8 k-points, further k-points of its own for the field's response): 4.4 min on 16 vCPUs (AMD EPYC).", "Our DFT code, RPA@r²SCAN dielectric matrix at one q-point with its ground state (72 atoms, 2 k-points, 7,702 empty bands, 100 eV screening cutoff): 83 min on 32 vCPUs (Intel Xeon).", "Our DFT code, DD-RSH-CAM single point (72 atoms, 4 k-points): 11 min on 32 vCPUs (AMD EPYC).", "Our DFT code, r²SCAN single point, 2 runs (72 atoms): 3 s (6 k-points) and 3 s (24 k-points) on one H100 GPU.", "Our DFT code, r²SCAN single point with band energies, 3 runs (72 atoms, 6 k-points): from 24 s (bands at 14 k-points) to 55 s (bands at 32 k-points) on 16 vCPUs (AMD EPYC), summing to 2.2 min.", "Our DFT code, r²SCAN single point with band energies (72 atoms, 12 k-points, bands at 4 k-points): 4 s on one H100 GPU.", "Our DFT code, HSE06 single point (72 atoms, 4 k-points): 5.5 min on 32 vCPUs (AMD EPYC).", "Our DFT code, r²SCAN DFPT Γ-point phonons, permittivity and Born charges with their ground state (72 atoms, 8 k-points, further k-points of its own for the field's response): 53 min on 16 vCPUs (Intel Xeon).", "pydefect, finite-size charge corrections, 14 runs: 3 to 4 s each on 4 vCPUs (AMD EPYC), summing to 48 s.", "Its runs, timed or not, include those on the perfect crystal, and the semilocal search for the defect's structures."]}}